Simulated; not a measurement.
{"formula": "Y4Ge2N", "space_group": "I4/mmm", "property": "Bader charges", "method": {"name": "r²SCAN, with Bader's analysis of the density", "program": "our DFT code", "known_error": "In our tests on over 100 crystals, our DFT code's and VASP's mean charges of an element differed by 0.01 e in the median, and by about 0.3 e at most, in perchlorates, where our DFT code's match a calculation with all the electrons."}, "notes": ["A Bader charge is not an oxidation state: in a salt it's usually smaller, and in an alloy it also counts how the atoms share the space.", "Our own script averages the atoms' charges, and gives any maximum of the density on a bond between two like atoms of a non-metal or metalloid to those atoms.", "Electrons between the atoms, as in an electride, count as an atom's unless the density has a maximum there."], "structure": {"cell": {"a": 4.577, "c": 15.252}, "sites": [["Y", "4c", 0, 0.5, 0], ["Y", "4e", 0, 0, 0.1696], ["Ge", "4e", 0, 0, 0.3617], ["N", "2a", 0, 0, 0]], "relaxed_in": "r²SCAN", "starting_structure": "a calculated one from the Alexandria database"}, "values": {"mean_charges_e": {"Y": 1.66, "Ge": -2.31, "N": -2.01}, "mean_basin_volumes_Å3": {"Y": 16.6, "Ge": 39.2, "N": 14.8}}, "ground_state": {"method": "r²SCAN", "program": "our DFT code", "energy_above_hull_meV_per_atom": 100, "magnetic_order": "none"}, "run_times": {"this_property": ["Our DFT code, r²SCAN single point with Bader charges (7 atoms, 576 k-points): 15 s on 4 vCPUs (AMD EPYC)."]}}